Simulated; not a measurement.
{"formula": "Cs2PtF6", "space_group": "P-3m1", "property": "electric field gradients and quadrupole couplings", "method": {"name": "r²SCAN", "program": "dft", "known_error": "In our tests on 74 crystals, 83 quadrupole couplings of various elements lay typically 10% from the measured ones, and within 25% four times in five, though small ones can be far off."}, "notes": ["The gradients are for atoms at rest. Vzz is the tensor's principal value of largest size. A coupling is the size of eQVzz/h, for the isotope's tabulated quadrupole moment Q (Stone, IAEA, INDC(NDS)-0833, 2021).", "Spin–orbit coupling is left out, which can move the gradients at and beside Pt. In our tests it moved some heavy elements' by next to nothing, and Bi's in Bi₂Se₃ by over half.", "The remaining notes are on the crystal's structure and ground state.", "In our tests on compounds of Rh, Ir, Pd, Pt or Au with oxygen or a halogen, the gap in r²SCAN was typically 30 to 50% narrower than HSE06's, which may itself be too wide.", "With spin–orbit coupling a gap in r²SCAN is usually too narrow, so it needn't be nearer the real one than the gap without."], "values": {"sites": {"Cs": {"Vzz_1e21_V_per_m2": 2.13, "asymmetry": 0.0, "Vzz_axis": "along c", "isotope": "133Cs", "quadrupole_coupling_size_MHz": 0.177, "highest_NQR_line_MHz": 0.038}, "Pt": {"Vzz_1e21_V_per_m2": null}, "F": {"Vzz_1e21_V_per_m2": 21.4, "asymmetry": 0.04}}}, "structure": {"cell": {"a": 6.231, "c": 5.009}, "sites": [["Cs", "2d", "1/3", "2/3", 0.2944], ["Pt", "1a", 0, 0, 0], ["F", "6i", 0.1512, 0.8488, 0.7865]], "relaxed_in": "r²SCAN", "starting_structure": "a calculated one from the Materials Project"}, "ground_state": {"method": "r²SCAN", "program": "dft", "energy_above_hull_meV_per_atom": 0, "magnetic_order": "none"}, "notes_on_the_results": {"notes": ["In 10²¹ V/m², Vzz comes out as −2.56 (asymmetry 0.00) at Pt. That isn't given as a value, since it's what is left of large parts that cancel, on which our codes have disagreed."]}, "run_times": {"this_property": ["r²SCAN single point with electric field gradients (9 atoms, 252 k-points): 7 s on 4 vCPUs (AMD EPYC)."]}}